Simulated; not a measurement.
{"formula": "SO3", "space_group": "Ama2", "property": "Bader charges", "method": {"name": "r²SCAN+rVV10, with Bader's analysis of the density", "program": "our DFT code", "known_error": "In our tests on over 100 crystals, our DFT code's and VASP's mean charges of an element differed by 0.01 e in the median, and by about 0.3 e at most, in perchlorates, where our DFT code's match a calculation with all the electrons."}, "notes": ["A Bader charge is not an oxidation state: in a salt it's usually smaller, and in an alloy it also counts how the atoms share the space.", "Our own script averages the atoms' charges, and gives any maximum of the density on a bond between two like atoms of a non-metal or metalloid to those atoms.", "The remaining notes are on the crystal's structure and ground state.", "The gap in r²SCAN+rVV10 is typically 20 to 30% too narrow, by our tests."], "structure": {"cell": {"a": 4.78, "b": 8.93, "c": 4.71}, "sites": [["S", "4b", 0.25, 0.0951, 0], ["O", "4a", 0, 0, 0.1497], ["O", "4b", 0.25, 0.075, 0.7039], ["O", "4b", 0.25, 0.235, 0.1385]], "relaxed_in": "r²SCAN+rVV10", "starting_structure": "a calculated one from the Open Quantum Materials Database"}, "values": {"mean_charges_e": {"S": 3.87, "O": -1.29}, "mean_basin_volumes_Å3": {"S": 4.2, "O": 15.4}}, "ground_state": {"method": "r²SCAN+rVV10", "program": "our DFT code", "energy_above_hull_meV_per_atom": 34, "magnetic_order": "none"}, "notes_on_the_results": {"notes": ["The remaining notes are on the crystal's structure and ground state.", "The crystal lies 34 meV per atom above another structure of this formula, a measured one (COD 9010982) in space group P2_1/c."]}, "run_times": {"this_property": ["Our DFT code, r²SCAN+rVV10 single point with Bader charges (8 atoms, 448 k-points): 22 s on 4 vCPUs (AMD EPYC)."]}}